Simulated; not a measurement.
{"film": "amorphous In–Ga oxide (In:Ga = 1:5)", "defect": "one H in an oxygen vacancy", "series": "Single H atoms in oxygen vacancies in amorphous In–Ga oxide (In:Ga = 1:5), from site to site", "method": "Plane-wave PAW DFT in our DFT code, at the one k-point (¼, ¼, ¼) and at the film's own fixed lattice. r²SCAN found the structures, with the middle of a smooth cutoff at 330 eV in the searches and then at 540 eV. HSE06, DD-PBE0 and HISS are single points at those structures, at 510 eV. DD-PBE0 has 1/ε∞ = 0.298 of exact exchange, by the film's calculated ε∞, and HISS is a double range-separated hybrid. An even number of electrons was relaxed without spin, and then tested for a lower magnetic state in r²SCAN, but in the hybrids only at saddles with a narrow gap. \"HSE06, relaxed\" is no single point, but has each structure converged again in HSE06. At each charge DFT relaxed starting structures about the site, and for a full shell that stayed there a learned potential proposed more. The lowest form at the site was taken, which needn't be the lowest in the cell. Where hops were searched, it then settled, step by step, into any lower minimum that it reaches with its electrons kept, either over less than 0.2 eV or, if that minimum is no hop away, by a way no higher than its lowest hop. Values are for the settled form unless they say otherwise. Only forms with the H on metal were searched, and a hydroxyl beside trapped electrons may lie lower. Further electrons count as the defect's if a metal within 4.2 Å of the H has a good share of them, so their trap may be a new bond beside it. Some starts at −1 moved metals or an O by 1 to 3 Å to make room for one, and how fast such a form arises is unknown. The learned potential followed up only the first round of those starts, and only where that gave a new or lower form. A formation energy has the Fermi level at the conduction edge, counts O from ½O₂ and H from ½H₂ at rest, and has Kumagai and Oba's correction for a charge's images. A level (q/q′) is the Fermi level at which those charges tie. Levels are counted from the same method's conduction edge in the perfect cell, with its atoms at rest, so a negative one is in the gap and a positive one in the band. That edge is at Γ, from a 2×2×2 mesh. Electrons that spread over more than a quarter of the atoms are the band's, and give no value. Atoms' shares and charges, lengths and harmonic wavenumbers are r²SCAN's. A free energy adds the ideal gas and three modes for each atom that comes or goes, and no other change in the film's vibrations or edges. To see whether the glass itself had relaxed, each full shell's form was undone, with any missing O put back in the best of up to 25 holes. A form one hop away wasn't, and may include such a gain. It's the end of one of the lowest few hops, and others may end lower. In, Ga and Zn count as bonded to O within 2.65, 2.35 and 2.5 Å, and to H within 2.45, 2.2 and 2.25. A bond to O is broken or made if it passes that by 0.15 Å on both sides. Coordinates are in Å from the O, the vacant site, the H or the middle of two H.", "film's_making": "The film is modelled by 8 cubic, periodic and stoichiometric cells of 180 atoms, with no surface and no hydrogen of their own. A learned potential cooled each from a melt, at 10 K/ps from 1,900 to 700 K, at no pressure. r²SCAN relaxed the cells to zero pressure, though a cube keeps a shear stress of about 1 GPa, and aged them: it put a vacancy (neutral, and +2) or a proton at each O, or a hydride beside each metal atom, relaxed, undid that and relaxed again, and kept any form that was over 0.04 eV lower with no O–O or metal–metal bond. A wider search can still find lower ones. A sputtered or ALD film isn't made so, and its structure may differ.", "known_errors": "At 34 sites r²SCAN's search was repeated with twice the effort and another seed. Of their 60 forms, 49 kept their energy within 0.05 eV. Seven came out lower, by up to 0.4 eV (about 30% of r²SCAN's gap), and four higher, by up to 0.75. Forms in five compositions were relaxed again in cells eight times as large, in r²SCAN at the lower cutoff and with no new search. Some bare vacancies then gave their electrons to the band, and fell by 0.4 to 1.5 eV (30% of r²SCAN's gap or more), so the small cell can hold forms that a film wouldn't. They were all three neutral ones whose filled level lay within 0.3 eV of the conduction edge, three of 13 from there to 0.7, and seven of nine at +1 within 0.6, but none of 13 deeper forms. With electrons kept at the defect, 39 levels moved by 0.05 eV (root mean square; 4% of that gap), and 81 formation energies by 0.06, but 20 others, in which more than five atoms move over 0.5 Å, by 0.18 (15%). At the same structures, 16 r²SCAN levels differed in VASP by 0.04 eV, and 40 formation energies by 0.07 (root mean squares; 3 and 5% of the gap). From each method's conduction edge, 29 levels lay on average 0.57 eV higher in r²SCAN than in the RPA with G₀W₀'s edge, and 0.40 higher in HSE06 (19 and 14% of G₀W₀'s gap). DD-PBE0's and HISS's differed from the RPA's by 2 and 5% of it (root mean squares), though their gaps are 17% wider. Those tests were made before starts that rearrange the film were added at −1. With about twice the starts, that form's energy then stayed within 0.05 eV at 11 of 16 sites, fell at two, by up to 0.7 eV (about half of r²SCAN's gap), and rose at three, by up to 0.5. In cells eight times as large, 20 forms with two electrons trapped beside one H were relaxed again too. Five of the nine whose filled level lay over r²SCAN's conduction edge or within 0.3 eV of it gave them to the band, but none of 11 deeper ones. With their electrons kept, their levels moved by 0.05 eV (root mean square; 3% of r²SCAN's gap). ", "lab_check": "We found no measured thermodynamic level or formation energy of this defect in an amorphous film, so those and their trends with composition are unchecked. In crystalline ZnO, r²SCAN makes H on an O site a shallow donor, as is observed. Five of hydrogen's harmonic wavenumbers in crystalline ZnO and In₂O₃ were 5.3% from measured ones in r²SCAN (root mean square, with the stretches' anharmonicity taken out), which just misses our bar of 5%. This defect's two were 8% low and 5% high. HSE06's gap of amorphous InGaZnO₄ is 21% under measured ones, and DD-PBE0's and HISS's are 8 to 9% over.", "cell": {"atoms": "In12 Ga60 O108", "side_Å": 12.98, "film's_density_g/cm³": 5.5}, "site": "cell 8, site 131 (Ga3), an O that was chosen at random, apart from its cell's others", "that_O_in_the_perfect_film": {"its_metals_(and_how_many_O_each_has)": "Ga at 1.83 Å (4 O), Ga at 1.87 Å (4 O), Ga at 1.87 Å (4 O)", "Bader_charge_e": -1.32, "electron's_potential_energy_over_the_mean_at_O_eV": -0.43, "atoms_within_3.5_Å_xyz": "O 0.00 0.00 0.00; Ga 0.55 -1.48 0.92; Ga -0.35 0.10 -1.83; Ga 0.92 1.60 0.35; O 1.36 1.70 -1.41; O -2.60 -0.49 0.79; O 0.71 -2.72 -0.48; O 1.37 1.49 2.07; O -1.67 -1.27 -2.05; O -1.45 1.65 -2.03; O 2.37 -1.50 1.10; O -0.31 2.98 0.38; O -0.37 -1.94 2.40; O 0.88 -0.44 -3.12; Ga -3.13 -1.24 -0.87"}, "cell's_gap_eV": {"r²SCAN": 1.92, "HSE06": 3.04, "DD-PBE0": 4.22, "HISS": 4.04, "HSE06, relaxed": 3.08}, "calculated_static_permittivity_in_the_correction": 11.8, "charges": [{"charge": "+1", "starting_structures": "29, of which 1 went to another place or bonding", "hydrogen_is": "H on metal", "hydrogen": [{"nearest_O_Å": 2.367, "its_metals": "Ga at 1.58 Å (3 O), Ga at 1.75 Å (3 O)", "Bader_charge_e": -0.42}], "from_the_chosen_site_Å": 0.48, "film's_change": {"furthest_move": "Ga by 2.03 Å", "move_over_0.5_Å": "6 Ga and 12 O", "bonds_broken": "2 In–O and 5 Ga–O", "bonds_made": "4 In–O and 5 Ga–O"}, "atoms_within_3.5_Å_xyz": "H 0.00 0.00 0.00; Ga 0.21 -0.86 -1.32; Ga 1.06 1.17 0.76; O -1.99 -0.56 1.16; O 2.05 1.41 -0.68; O -1.50 -1.43 -1.68; O 1.24 0.39 2.39; O -0.03 2.69 0.70; O 1.03 -2.47 -0.84; O -1.62 1.86 -1.64; O 1.16 -0.39 -2.80; Ga -2.87 -1.25 -0.41", "H's_wavenumbers_cm⁻¹": [1911, 1075, 559], "formation_energy_eV": {"r²SCAN": 3.07, "HSE06": 3.15, "DD-PBE0": 3.65, "HISS": 3.71, "HSE06, relaxed": 3.18}, "of_which_the_images'_correction_in_r²SCAN_eV": 0.06, "a_lower_form_one_hop_away": {"hop": "from H on metal to a hydroxyl", "barrier_in_r²SCAN_eV": 1.25, "formation_energy_eV": {"r²SCAN": 2.6, "HSE06": 2.64, "DD-PBE0": 3.18, "HISS": 3.34, "HSE06, relaxed": 2.66}}, "to_add_for_a_free_energy_eV": {"note": "Those two gases can't be in equilibrium together. In H₂, water sets a far lower potential for O, which wasn't calculated."}}, {"charge": "0", "starting_structures": "11, of which 3 gave electrons to the conduction band", "hydrogen_is": "H on metal", "hydrogen": [{"nearest_O_Å": 2.385, "its_metals": "Ga at 1.61 Å (4 O), Ga at 1.75 Å (4 O)", "Bader_charge_e": -0.44}], "trapped_electrons": {"of_the_highest_filled_level": "Ga with 3 O has 41% (and gains 0.57 e)"}, "from_the_chosen_site_Å": 0.43, "film's_change": {"furthest_move": "O by 1.15 Å", "move_over_0.5_Å": "2 O", "bonds_broken": "2 Ga–O", "bonds_made": "1 In–O and 2 Ga–O"}, "trapped_electrons'_Kohn–Sham_level_eV": {"r²SCAN": -0.45, "HSE06": -1.01, "DD-PBE0": -2.06, "HISS": -1.65, "HSE06, relaxed": -1.03}, "formation_energy_eV": {"r²SCAN": 4.54, "HSE06": 4.55, "DD-PBE0": 4.66, "HISS": 4.99, "HSE06, relaxed": 4.55}}, {"charge": "−1", "starting_structures": "72, of which 12 gave electrons to the conduction band, 1 trapped their charge elsewhere in the film and 6 went to another place or bonding", "hydrogen_is": "H on metal", "hydrogen": [{"nearest_O_Å": 2.383, "its_metals": "Ga at 1.58 Å (4 O), Ga at 1.74 Å (4 O)", "Bader_charge_e": -0.43}], "trapped_electrons": {"of_the_highest_filled_level": "Ga with 3 O has 24% (and gains 0.71 e), Ga with 3 O has 18% (and gains 0.50 e)", "closest_of_those_metals": "Ga–Ga at 2.49 Å, against 3.38 in the perfect film"}, "from_the_chosen_site_Å": 0.49, "film's_change": {"furthest_move": "O by 1.30 Å", "move_over_0.5_Å": "1 O and 1 Ga", "bonds_broken": "2 Ga–O", "bonds_made": "1 In–O and 1 Ga–O"}, "atoms_within_3.5_Å_xyz": "H 0.00 0.00 0.00; Ga 0.00 0.50 -1.50; Ga 0.77 -0.78 1.35; O -2.14 -0.21 1.04; O 0.71 0.95 2.07; O 0.93 -2.22 -0.12; O 1.59 1.75 -0.87; O -1.47 -0.89 -1.85; O -1.15 2.00 -1.75; Ga 1.56 2.28 0.99; Ga -2.86 -0.89 -0.60; O 1.13 -0.04 -2.88; O 2.61 -1.06 1.39; O -0.04 -1.71 2.73; O 0.02 3.37 0.67", "H's_wavenumbers_cm⁻¹": [1975, 834, 776], "trapped_electrons'_Kohn–Sham_level_eV": {"r²SCAN": -0.9, "HSE06": -1.61, "DD-PBE0": -2.67, "HISS": -2.27, "HSE06, relaxed": -1.64}, "formation_energy_eV": {"r²SCAN": 4.27, "HSE06": 3.98, "DD-PBE0": 3.58, "HISS": 4.0, "HSE06, relaxed": 3.95}, "of_which_the_images'_correction_in_r²SCAN_eV": 0.13, "to_add_for_a_free_energy_eV": {"for its H, against 0.05 bar of H₂": {"100 °C": 0.34}, "note": "Those two gases can't be in equilibrium together. In H₂, water sets a far lower potential for O, which wasn't calculated."}}], "level_(+1/−1)_from_the_conduction_edge_eV": {"r²SCAN": 0.6, "HSE06": 0.41, "DD-PBE0": -0.03, "HISS": 0.15, "HSE06, relaxed": 0.39}, "that_level_with_the_lower_forms_one_hop_away_eV": {"r²SCAN": 0.84, "HSE06": 0.67, "DD-PBE0": 0.2, "HISS": 0.33, "HSE06, relaxed": 0.64}, "stable_charge_at_the_conduction_edge,_before_any_hop": {"r²SCAN": "+1", "HSE06": "+1", "DD-PBE0": "−1", "HISS": "+1", "HSE06, relaxed": "+1"}, "those_methods_agree_on_it": false, "formation_energy_of_this_site's_vacancy_with_no_H,_before_any_settling_elsewhere,_by_charge_eV": {"+2": {"r²SCAN": 3.8, "HSE06": 4.16, "DD-PBE0": 5.27, "HISS": 5.49, "HSE06, relaxed": 4.2}, "0": {"r²SCAN": 3.17, "HSE06": 2.95, "DD-PBE0": 2.98, "HISS": 3.21, "HSE06, relaxed": 2.95}}, "energy_of_filling_it_from_H₂,_for_each_H,_with_electrons_at_the_conduction_edge_eV": {"from charge 0 to +1": {"r²SCAN": -0.1, "HSE06": 0.2, "DD-PBE0": 0.67, "HISS": 0.5, "HSE06, relaxed": 0.23}, "from charge +2 to +1": {"r²SCAN": -0.73, "HSE06": -1.01, "DD-PBE0": -1.62, "HISS": -1.78, "HSE06, relaxed": -1.02}}, "notes": ["At charge +1, the film doesn't go back once the defect is undone, but in r²SCAN stays 0.27 eV over where it began.", "At charge 0, in r²SCAN, the highest filled level lies over the conduction edge or within 0.6 eV of it, so in a larger cell the band may take its electrons.", "In DD-PBE0, the other charge is the stable one after that hop."], "note_on_the_runs": "A run of rough relaxations has up to four, with the time of all and the steps of the longest.", "run_times": ["rough r²SCAN relaxations of a search, in our DFT code, 53 runs (180 atoms): 104 to 1,334 s each on 4 vCPUs (AMD EPYC, Intel Xeon).", "relaxations with a learned potential, and not DFT, 3 runs (180 atoms): 6 to 7 s each on one shared H100.", "r²SCAN relaxation and single point, in our DFT code, 5 runs (180 atoms): 263 to 1,057 s each on 8 vCPUs (Intel Xeon).", "single points in HSE06, DD-PBE0, HISS, with the search for lower states, in our DFT code, 4 runs (180 atoms): 41 to 106 s each on one H100.", "HSE06 relaxation and single point, in our DFT code, 4 runs (180 atoms): 23 to 61 s each on one H100.", "r²SCAN force constants by finite differences, in our DFT code, 3 runs (180 atoms): 220 to 579 s each on 8 vCPUs (AMD EPYC, Intel Xeon).", "the molecule O₂ in each method, in our DFT code (2 atoms): 52 s on one H200.", "the molecule H₂ in each method, in our DFT code (2 atoms): 52 s on one H200.", "rough r²SCAN relaxations of a search, in our DFT code (180 atoms): 34 s on 8 vCPUs (AMD EPYC).", "single points in r²SCAN, HSE06, DD-PBE0, HISS, with the search for lower states, in our DFT code (180 atoms): 133 s on one H100.", "single points in HSE06, with the search for lower states, in our DFT code (180 atoms): 40 s on one H100."]}